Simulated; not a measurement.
{"formula": "C6H8O3", "space_group": "P2_1/c", "property": "relaxed structure and formation energy", "method": {"name": "r²SCAN+rVV10", "program": "dft", "known_error": "On molecular and organic crystals with hydrogen in our tests, none with a Hubbard U, it put 14 formation energies 0.1 eV per atom below their measured enthalpies, and made volumes 5% too small, on average. Its competing phases and elements may have used any of our builds. Put on one zero, their energies agreed within 0.13 meV per atom in nine of ten, but about one magnetic run in fifty ended in another state."}, "notes": ["The hull is built from a list of measured and predicted phases of these elements, in the same method. Most of those were relaxed by a learned potential and then loosely by DFT, which in a few left the potential's cell as it was.", "The formation energy leaves out zero-point energy, which matters with so much hydrogen.", "The cohesive energy is relative to free atoms, and not to free molecules.", "An organic compound can lie far above the hull and still keep, since its bonds change only over high barriers.", "The groups are judged by their atoms' distances, and leave out bonds to metals.", "A label such as C1 counts that element's sites, in the structure's order.", "The formation energy is relative to graphite, H₂ molecules and O₂ molecules.", "Our list of phases has no other structure of this formula, so none was compared.", "In a crystal of molecules, the gap in r²SCAN+rVV10 was typically 35 to 45% narrower than by G₀W₀ in our tests."], "structure": {"cell": {"a": 7.799, "b": 7.755, "c": 9.845, "beta": 111.57}, "sites": [["C", "4e", 0.0541, 0.1994, 0.1034], ["C", "4e", 0.1149, 0.7319, 0.3617], ["C", "4e", 0.1997, 0.5705, 0.3214], ["C", "4e", 0.2734, 0.6844, 0.9869], ["C", "4e", 0.3996, 0.6162, 0.362], ["C", "4e", 0.4418, 0.7175, 0.9464], ["H", "4e", 0.0724, 0.6828, 0.7664], ["H", "4e", 0.1374, 0.5341, 0.2065], ["H", "4e", 0.1932, 0.0418, 0.8875], ["H", "4e", 0.2481, 0.5483, 0.9996], ["H", "4e", 0.2897, 0.0895, 0.1769], ["H", "4e", 0.2899, 0.7508, 0.0888], ["H", "4e", 0.425, 0.2221, 0.4633], ["H", "4e", 0.4545, 0.6196, 0.8699], ["O", "4e", 0.0774, 0.2549, 0.9957], ["O", "4e", 0.1796, 0.1045, 0.2045], ["O", "4e", 0.4908, 0.0289, 0.171]], "relaxed_in": "r²SCAN+rVV10", "before_relaxation": {"source": "a measured one from the Crystallography Open Database", "space_group": "P2_1/c", "cell": {"a": 7.856, "b": 7.981, "c": 10.137, "beta": 111.86}, "sites": [["C", "4e", 0.0489, 0.1998, 0.1036], ["C", "4e", 0.1171, 0.7335, 0.36], ["C", "4e", 0.2012, 0.5754, 0.3217], ["C", "4e", 0.2768, 0.6861, 0.9819], ["C", "4e", 0.4, 0.6201, 0.3596], ["C", "4e", 0.4427, 0.7173, 0.9412], ["H", "4e", 0.0802, 0.6887, 0.7767], ["H", "4e", 0.1417, 0.5494, 0.2192], ["H", "4e", 0.1884, 0.0223, 0.8775], ["H", "4e", 0.2559, 0.5646, 0.9887], ["H", "4e", 0.2699, 0.1025, 0.184], ["H", "4e", 0.2933, 0.7397, 0.0739], ["H", "4e", 0.4438, 0.2273, 0.473], ["H", "4e", 0.458, 0.6251, 0.8812], ["O", "4e", 0.0674, 0.2434, 0.9966], ["O", "4e", 0.1789, 0.1176, 0.2071], ["O", "4e", 0.4918, 0.0352, 0.1724]]}}, "values": {"formation_energy_eV_per_atom": -0.453, "energy_above_hull_meV_per_atom": 150, "cohesive_energy_eV_per_atom": 4.78, "band_gap_eV": 3.95, "gap_is_direct": true, "least_direct_gap_eV": 3.95, "density_g_per_cm3": 1.54, "volume_Å3_per_atom": 8.14, "magnetic_order": "none", "covalent_groups_of_non_metals_per_formula_unit": {"C6H8O3": 1}, "dimensions_of_bonding": 0, "is_polar": false, "nearest_neighbours_Å": {"H–O": 1.0, "C–H": 1.09, "C–O": 1.22}, "neighbours": {"C1": "2 O at 1.22 and 1.33 Å (123° apart) and 1 C at 1.50 Å", "C2": "1 H at 1.09 Å and 3 C (1 at 1.50 and 2 at 1.53 Å)", "C3, C4 and C6": "2 H at 1.09 to 1.10 Å (106 to 108° apart) and 2 C at 1.50 to 1.53 Å (C–C–C 104 to 105°)", "C5": "1 O at 1.22 Å and 2 C at 1.50 Å", "H1, H2, H3, H4, H6, H7 and H8": "1 C at 1.09 to 1.10 Å", "H5": "1 O at 1.00 Å, facing 1 O at 1.66 Å (O–H···O 164°)", "O1 and O3": "1 C at 1.22 Å", "O2": "1 H at 1.00 Å and 1 C at 1.33 Å"}, "lowest_mixture_of_other_formulas": [{"formula": "H2O", "space_group": "R-3", "share_of_atoms": 0.529, "formation_energy_eV_per_atom": -1.067, "structure_is_from": "the Materials Project"}, {"formula": "C", "share_of_atoms": 0.324}, {"formula": "CH4", "space_group": "I-43m", "share_of_atoms": 0.147, "formation_energy_eV_per_atom": -0.258, "structure_is_from": "the Materials Project"}], "energy_above_that_mixture_meV_per_atom": 150}, "measured": ["Measured at 100 K: a = 7.856 Å, b = 7.981 Å, c = 10.137 Å and β = 111.86° (Malak et al., Acta Crystallographica C, 2006; COD 2015669). The relaxed volume is 6.1% smaller. In the measured cell, the relaxed fractional coordinates put every atom but H within 0.13 Å of its measured place, and every H within 0.22 Å. A measured place of H is often rough, above all where it was found with X-rays, which hardly see H and put it too near the atom that it is bonded to.", "Measured: volume 8.67 Å³/atom (100 K, diffraction)."], "notes_on_the_results": {"notes": ["DFT reaches this structure both by itself and after a learned potential has taken the relaxation's first steps. No distortion of lower symmetry was looked for, except any that an order of spins or orbitals brings, so the crystal may be unstable against one.", "Its volume ends 6% smaller than in the measured structure from which it began. The calculation leaves out thermal and zero-point expansion.", "The strongest bonds, judged by their lengths, form separate C₆H₈O₃ groups, and the shortest contact between those is H–O at 1.66 Å. Between atoms other than H it is O–O at 2.63 Å.", "The relaxed crystal is itself among the listed phases, and the Materials Project or the COD lists a sample in its space group.", "No moments survive from a start with parallel spins.", "The band gap is direct, at the zone-boundary point k = (0.5, 0, 0). Here k is in the reciprocal axes of the conventional cell."]}, "run_times": {"relaxation_and_ground_state": ["The learned potential PET-MAD, first guess at the structure, which DFT may not use (68 atoms): 35 s on 4 vCPUs (AMD EPYC).", "r²SCAN+rVV10 single point, 2 runs (68 atoms, spin-polarised): 18 s (20 k-points) and 19 s (3×3×3 k-mesh) on 16 vCPUs (Intel Xeon).", "r²SCAN+rVV10 relaxation, 4 runs (68 atoms): from 21 s (72 k-points, 2 steps) to 55 s (20 k-points, 15 steps) on 16 vCPUs (Intel Xeon), summing to 2.4 min.", "r²SCAN+rVV10 single point with band energies, 2 runs (68 atoms, 3×3×3 k-mesh): 18 s (bands at 5 k-points) and 44 s (bands at 56 k-points) on 16 vCPUs (Intel Xeon).", "Together these used 67 vCPU-minutes."]}}